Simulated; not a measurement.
{"molecule": "GaF2(NH2)", "what": "The cross section and rate for the ionisation of amidodifluorogallium by electrons, with its polarisability, in the gas", "formula": "H2F2GaN", "ligands": {"NH2": "amido"}, "about": "Each species is calculated as one molecule in vacuum, in its lowest form found. Molecules are chosen to fill series, and some have never been made.", "series": ["The ions of MF2(NH2), in the gas", "The ions of Ga(NH2)X2, in the gas", "The ions of GaF2X, in the gas", "The ions of GaFₙ(NH2), in the gas", "The ions of GaF₃₋ₙ(NH2)ₙ, in the gas"], "method": {"structure": "The lowest form found of the neutral, a singlet, from starts that the learned potential OrbMol-v2 proposed. It was relaxed in ωB97X-D3(BJ), in PySCF.", "cross_section": "The binary-encounter-Bethe (BEB) model of Kim and Rudd (Phys. Rev. A 50, 3954), a formula with no fitted constant, on the binding and kinetic energies of Hartree–Fock orbitals from PySCF 2.15.1. Those are in def2-TZVP. The level with the largest share (100%) of the orbital that ωB97X-D3(BJ)'s ion lacks is moved to ωB97M-V's vertical ionisation energy, as is any that lies above that, and the others keep Hartree–Fock's energies, which are often too deep. The rates depend strongly on those levels, so they're rougher than the peak. It's the total over all the ions that a collision gives, but leaves out excitation followed by autoionisation. Orbitals of like energies are listed together. Atoms beyond Ne have that basis uncontracted, and SBKJC core potentials, after Huo and Kim (Chem. Phys. Lett. 319, 576). Ionisation from those cores is left out.", "on_G₀W₀'s_levels": "The same sum, on ωB97X-D3(BJ)'s orbitals in that basis, with their binding energies from PySCF's G₀W₀ (density-fitted, by analytic continuation), and with no level moved. Each estimates a band of the photoelectron spectrum, without spin–orbit coupling, though beyond about 20 eV a real band often breaks up into satellites. Levels that DFT puts deeper than 40 eV only keep DFT's energies, and are marked so. A level's make-up is Löwdin's, in the free atoms' orbitals.", "dipole_and_polarisability": "ωB97M-V without its VV10 term, in PySCF, with all electrons in x2c-TZVPPall and diffuse functions. The polarisability is the electronic part alone, from the dipole in small static fields."}, "checks_against_measurements": ["On 13 measured peak cross sections of main-group molecules (etchants, CO2 and halides of Si, Ga, Ge and Sn), BEB on Hartree–Fock's levels is off by a mean of 1.54 Å² (20.6%), and it misses the limits that were set beforehand (20% in values, 50% in their differences, and 85% of those with the right sign). Its mean signed error is -9.8%, and its largest is 3.71 Å². Its differences between related molecules are 38% off, and 10 of the 11 that are clearly not zero have the right sign. On those 13, BEB on G₀W₀'s levels is off by 22.7%, and misses the limits too. On 7 more (alcohols, oxides of nitrogen and C2H2), which are too few to judge, the two are off by 12.5% and 20.6%, or 16.1% and 19.5% with a rough value for SiMe4.", "The rates, and the cross sections away from the peak, aren't checked.", "On 240 measured photoelectron bands up to 20 eV, of 50 small closed-shell molecules with no metal (matched in order), G₀W₀ is off by a mean of 0.24 eV (1.6%) and at most 1.0 eV, which passes the limit of 3% that was set beforehand. On 58 measured first bands of closed shells, many with heavy atoms, G₀W₀ is off by a mean of 0.15 eV (1.3%) and at most 0.5 eV, which passes the limit of 3% that was set beforehand. Radicals' aren't checked.", "On 16 measured polarisabilities (of hydrides, halides, three metallocenes and OsO4), ωB97M-V is off by a mean of 0.31 Å³ (3.6%), which passes the limit of 6% that was set beforehand, as do its trends. It had no case like this one, so this counts as unchecked."], "vertical_ionisation_energy_eV": {"ωB97M-V": 10.93, "PBE0-D3(BJ)": 10.81, "r²SCAN-D4": 10.69, "B2GP-PLYP-D3(BJ)": 10.89, "CCSD(T)": 10.96}, "Hartree–Fock_orbitals_[binding_eV,kinetic_eV,electrons]": [[11.9, 42.4, 2, "moved to the ionisation energy"], [15.4, 69.1, 2], [16.4, 88.1, 4], [17.0, 78.2, 6], [18.6, 38.7, 2], [18.9, 67.2, 2], [30.7, 96.2, 2], [33.2, 348.3, 8], [33.7, 301.0, 2], [41.7, 107.8, 4], [124.4, 166.6, 6], [180.3, 88.5, 2], [423.6, 601.8, 2], [714.4, 1013.4, 4]], "BEB_cross_section_Å²": {"12 eV": 0.0962, "15 eV": 0.37, "20 eV": 1.27, "30 eV": 3.29, "50 eV": 5.45, "70 eV": 6.33, "100 eV": 6.7, "200 eV": 6.1, "500 eV": 4.1, "1000 eV": 2.66}, "its_peak": {"eV": 106, "Å²": 6.71}, "BEB_rate_coefficient_for_Maxwellian_electrons_m³_per_s": {"kT = 2 eV": {"value": 6.1e-17, "with_the_methods'_highest_and_lowest_ionisation_energies": [6e-17, 7e-17]}, "kT = 3 eV": {"value": 6e-16, "with_the_methods'_highest_and_lowest_ionisation_energies": [5.9e-16, 6.5e-16]}, "kT = 5 eV": {"value": 4.9e-15, "with_the_methods'_highest_and_lowest_ionisation_energies": [4.9e-15, 5.1e-15]}, "kT = 10 eV": {"value": 3.2e-14, "with_the_methods'_highest_and_lowest_ionisation_energies": [3.2e-14, 3.3e-14]}}, "on_G₀W₀'s_levels": {"G₀W₀_levels_[binding_eV,kinetic_eV,electrons,make-up]": [[11.0, 45.7, 2, "91% N 2p"], [14.2, 90.8, 4, "85% F 2p"], [14.5, 88.7, 2, "99% F 2p"], [14.9, 78.9, 2, "90% F 2p"], [15.3, 88.8, 2, "90% F 2p"], [15.5, 65.2, 2, "58% F 2p, 27% N 2p"], [17.4, 60.6, 2, "47% F 2p, 22% N 2p"], [17.6, 38.9, 2, "64% N 2p, 30% H 1s"], [26.8, 242.7, 2, "61% Ga 3d, 20% N 2s"], [27.9, 348.3, 8, "97% Ga 3d"], [28.4, 155.9, 2, "41% N 2s, 38% Ga 3d"], [36.0, 108.1, 4, "88% F 2s"], [106.4, 165.4, 6, "100% Ga 3p", "DFT's"], [157.2, 87.8, 2, "99% Ga 3s", "DFT's"], [392.5, 601.4, 2, "100% N 1s", "DFT's"], [672.8, 1012.9, 4, "100% F 1s", "DFT's"]], "BEB_cross_section_Å²": {"12 eV": 0.0829, "15 eV": 0.402, "20 eV": 1.73, "30 eV": 3.98, "50 eV": 6.38, "70 eV": 7.31, "100 eV": 7.66, "200 eV": 6.94, "500 eV": 4.66, "1000 eV": 3.02}, "its_peak": {"eV": 104, "Å²": 7.66}, "BEB_rate_coefficient_for_Maxwellian_electrons_m³_per_s": {"kT = 2 eV": 6.9e-17, "kT = 3 eV": 7.4e-16, "kT = 5 eV": 6.1e-15, "kT = 10 eV": 3.9e-14}, "agreement": "Its first level, at 11.01 eV, is 1% above ωB97M-V's vertical ionisation energy. Its peak is 14% above that on Hartree–Fock's levels, and its rate at kT = 3 eV is 22% above theirs."}, "in_ωB97M-V": {"dipole_moment_D": 3.29, "mean_polarisability_Å³": 5.12}, "atoms_in_ωB97X-D3(BJ)_Å": "Ga 0.000 0.000 0.000; F 0.255 -1.452 -0.930; F 1.306 1.155 -0.050; N -1.508 0.306 0.910; H -1.627 1.105 1.508; H -2.232 -0.383 1.012", "run_times": ["ωB97X-D3(BJ) relaxations of a neutral species, with its vibrations, and its single points in four functionals and with spin–orbit coupling, and its ions at that structure, its Hartree–Fock orbitals and its dipole in small fields, in PySCF (6 atoms): 167 s on 4 vCPUs (AMD EPYC).", "ωB97X-D3(BJ) single points of a neutral and its cation, with the neutral's Hartree–Fock orbitals and G0W0 levels, in PySCF (6 atoms): 36 s on 4 vCPUs (AMD EPYC)."]}